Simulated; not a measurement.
{"formula": "ScPSe2S2", "space_group": "P-1", "property": "spin–orbit splittings at the band edges", "method": {"name": "r²SCAN with spin–orbit coupling", "program": "dft", "known_error": "In our tests on 11 semiconductors with no atom heavier than tellurium, r²SCAN's split-off energies were typically 5% under the measured ones (in Carrier and Wei, arXiv:cond-mat/0403409), while its gaps are usually too narrow, and its spin splittings have had only one test against measurement (Sakano et al., arXiv:1205.3005)."}, "notes": ["The bands, and so the gap, were made self-consistent with spin–orbit coupling, with no atom moved.", "The crystal has an inversion, which with time reversal keeps every level twofold, so no band's spins are split.", "Coordinates of k are in the reciprocal axes of the conventional cell.", "The remaining notes are on the crystal's structure and ground state.", "The gap in r²SCAN+rVV10 is typically 20 to 30% too narrow, by our tests."], "values": {"r²SCAN_gap_without_the_coupling_eV": 1.62, "r²SCAN_gap_with_the_coupling_eV": 1.62, "valence_top_at": "zone-boundary point k = (0.5, 0, 0)", "conduction_bottom_at": "Γ", "valence_spin_splitting_meV": 0, "valence_spin_splitting_coefficient_α_eV_Å": 0, "conduction_spin_splitting_meV": 0, "conduction_spin_splitting_coefficient_α_eV_Å": 0}, "structure": {"cell": {"a": 6.437, "b": 6.606, "c": 6.938, "alpha": 84.02, "beta": 88.75, "gamma": 78.58}, "sites": [["Sc", "2i", 0.2077, 0.1918, 0.0655], ["P", "2i", 0.3136, 0.7714, 0.8152], ["Se", "2i", 0.0689, 0.0559, 0.7385], ["Se", "2i", 0.4102, 0.2715, 0.3719], ["S", "2i", 0.1261, 0.5531, 0.8098], ["S", "2i", 0.4148, 0.7874, 0.0916]], "relaxed_in": "r²SCAN+rVV10", "starting_structure": "a calculated one from the Open Quantum Materials Database"}, "ground_state": {"method": "r²SCAN+rVV10", "program": "dft", "energy_above_hull_meV_per_atom": 5, "magnetic_order": "none"}, "notes_on_the_results": {"notes": ["Without the coupling, neither edge is a threefold level that lies clear of the other bands, so no split-off energy is given."]}, "run_times": {"this_property": ["r²SCAN single point (12 atoms, 36 k-points): 7 s on 4 vCPUs (AMD EPYC).", "r²SCAN single point (12 atoms, 144 k-points): 8 s on 16 vCPUs (AMD EPYC).", "r²SCAN single point with band energies (12 atoms, 36 k-points, bands at 146 k-points): 8 s on 16 vCPUs (AMD EPYC).", "r²SCAN single point with band energies (12 atoms, 36 k-points, bands at 29 k-points): 14 s on 4 vCPUs (AMD EPYC).", "r²SCAN+SOC single point with band energies (12 atoms, 36 k-points, with a search for the band edges over many further k-points): 14 s on 16 vCPUs (AMD EPYC).", "Together these used 9.4 vCPU-minutes."]}}